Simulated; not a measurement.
{"formula": "K2GeF6", "space_group": "P-3m1", "property": "point defect", "of": {"defect": "As on Ge's site"}, "method": {"name": "r²SCAN supercell at one k-point, searched from several starting structures in PBEsol, corrected for its size, and set against HSE06's band edges", "program": "VASP 6.6.1, with our DFT code for the band edges and the permittivity, and pydefect 0.10.1 for the correction"}, "notes": ["Charges from +1 to −1 were calculated, in a supercell of 54 atoms whose images lie 9.7 Å apart. There, at one mean-value k-point, away from Γ, VASP relaxed ten defect structures with PBEsol, and then, with r²SCAN, the best at each charge that the defect held. A relaxation stops, often at its first step in the second functional, once it is predicted to gain under 4 meV more in the first or 8 meV in the second, and that gain is counted. One that runs out of steps may have up to 50 meV left. The size correction (after Kumagai and Oba) uses a static permittivity of 5.7 to 7.5 by axis.", "The remaining notes are on the crystal's structure and ground state.", "The gap of a halide in r²SCAN is typically 25 to 35% too narrow, by our tests."], "caution": "Some of these results are doubtful; see the notes after them.", "structure": {"cell": {"a": 5.61, "c": 4.614}, "sites": [["K", "2d", "1/3", "2/3", 0.2991], ["Ge", "1a", 0, 0, 0], ["F", "6i", 0.1539, 0.8461, 0.7805]], "relaxed_in": "r²SCAN", "starting_structure": "a measured one from the Crystallography Open Database"}, "values": {"host_band_gap_eV": 8.74, "stable_charges": [1, -1], "further_charges_may_be_stable": true, "transition_levels": [{"charges": "+1/-1", "above_valence_band_eV": 5.6, "below_conduction_band_eV": 3.14}], "formation_energy_with_fermi_level_at_valence_band_top_eV": {"+1": -4.75, "0": 0.85, "-1": 6.44}, "formation_energy_with_fermi_level_in_mid_gap_eV": -0.38, "growth_for_these_energies": {"favours_the_defect": "most", "chemical_potentials_from_elements_at_0_K_eV": {"As": -1.64, "Ge": -4.37}, "in_equilibrium_with": ["solid KF from the Materials Project", "solid K₂AsF₅ (structure by analogy)", "solid KAsF₆ from the Materials Project"]}, "capture_of_a_carrier": {"charge_before": -1, "captures": "hole", "zero_phonon_line_eV": 5.59, "relaxation_energy_eV": 2.04, "mean_phonon_energy_meV": 51, "huang_rhys_factor": 40.0, "classical_barrier_to_nonradiative_capture_eV": 1.55, "emission_peak_if_radiative_eV": 3.55, "emission_width_at_300_K_eV": 0.87}}, "ground_state": {"method": "r²SCAN", "program": "our DFT code", "energy_above_hull_meV_per_atom": 0, "magnetic_order": "none"}, "notes_on_the_results": {"notes": ["Aligned by the mean electrostatic potential, HSE06's valence-band top lies 1.13 eV below r²SCAN's, and its conduction-band bottom 0.37 eV above r²SCAN's, whose gap is 7.24 eV with the supercell's settings. Unless it is said below, a deep level stays put while those edges move, so its depth changes by that edge's shift.", "The level (+1/−1) takes more than one electron at once, but there the charge 0 lies 0.01 eV higher, so near that a negative U isn't shown.", "At a charge of +1, it has 6 F at 1.75 Å, where Ge had 6 F at 1.81 Å. At a charge of −1, it has 6 F at 2.00 to 2.09 Å, where Ge had 6 F at 1.81 Å.", "At a charge of −1 the defect can capture a hole from the valence-band top, which frees 5.59 eV. The atoms then move, by 2.6 amu^½ Å in mass-weighted distance, and give 2.04 eV to phonons, so the emission peaks at 3.55 eV. Of that relaxation, 0.72 eV is the correction for the cell's size, mostly for the ions' polarisation beyond it. The motion and its forces are only those within the cell. By the forces that set off that motion, the phonons' mean energy is 51 meV, and so the Huang–Rhys factor is 40. That makes the band 0.76 eV wide at half its height in the cold, and 0.87 eV at 300 K. The two states' parabolas cross 1.5 eV up, which is the classical barrier to capture without light. Any error in HSE06's gap passes into these energies. This capture is at the level (0/−1), 5.59 eV above the valence-band top and 3.15 eV below the conduction-band bottom. That isn't among the levels above, since the state at a charge of 0 misses being stable by 0.01 eV where it comes nearest. In that state, with one unpaired electron and 32% of the atoms' spin on one As, it has 6 F at 1.89 Å, where Ge had 6 F at 1.81 Å. Stiff modes rule the phonons' mean energy, so the Huang–Rhys factor is a lower bound. The hole is taken from its band's edge, though by this method it first traps itself in this crystal, by 1.75 eV, which would lower the zero-phonon line by as much. In our tests in GaN, this method's emission peaks were 0.15 to 0.9 eV too low.", "F₂ is taken as no richer than at 1000 K and 1 bar, and all else is at 0 K. With the Fermi level less than 4.75 eV above the valence-band top, or less than 2.30 eV below the conduction-band bottom, its energy is below zero, so it would form until it had pushed the Fermi level back.", "Only the nearest neighbours are listed, so longer bonds may be left out. HSE06 often makes so wide a gap too narrow, by a few tenths of an eV or, in the widest, by over 2 eV, so levels may lie further from one edge or both than is given, and one just inside the true gap may be missed. The edges' error also passes into the formation energies of charged states, and of those with a shallow or localised carrier."], "on_the_method": {"known_error": "Twenty donors' levels were 0.15 eV from measured ones on average, but the seven deeper than 0.1 eV were 0.4 off and the worst 1.4; formation energies were 0.5 eV off for Schottky and Frenkel pairs, nearly all in halides, and a like calculation of neutral oxygen vacancies was 0.8 eV off."}}, "run_times": {"this_property": ["Our DFT code, r²SCAN single point (9 atoms, 80 k-points): 5 s on 4 vCPUs (AMD EPYC).", "Our DFT code, HSE06 single point with band energies (9 atoms, 48 k-points, bands at 2 k-points): 18 s on 16 vCPUs (AMD EPYC).", "Our DFT code, r²SCAN single point with band energies (9 atoms, 175 k-points, bands at 4 k-points): 7 s on 4 vCPUs (AMD EPYC).", "Our DFT code, r²SCAN DFPT Γ-point phonons, permittivity and Born charges with their ground state (9 atoms, 80 k-points, further k-points of its own for the field's response): 13 s on 16 vCPUs (AMD EPYC).", "pydefect, finite-size charge corrections, 10 runs: 2 s each on 4 vCPUs, summing to 20 s.", "Its runs, timed or not, include those on the perfect crystal, and any on an element, but not those behind its hull of competing phases."]}}